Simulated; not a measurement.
{"formula": "La6AuN", "space_group": "R-3", "property": "Mössbauer parameters", "of": {"nucleus": "197Au"}, "method": {"name": "r²SCAN", "program": "dft", "known_error": "Those of linear gold(I) were 11 to 38% too small, and those of square-planar gold(III) up to 1.9 mm/s off, most of all where the measured one is near zero. These runs use the DFT code's usual PAW data, as the ground state did."}, "notes": ["The hyperfine field rests on the calculated magnetic order, leaves out its orbital and dipolar parts, which can be as large, and isn't given as a value. It has hardly been tested at this nucleus, and may be several times off.", "Spin–orbit coupling is left out, which can move the gradients at and beside Au. In our tests it moved some heavy elements' by next to nothing, and Bi's in Bi₂Se₃ by over half.", "The gradients are those of the magnetic state, whose order, uneven filling of the orbitals or slight distortion can give a site a gradient or an asymmetry that the structure's symmetry forbids.", "The line was fitted to shifts from −1.47 to +2.45 mm/s, so one outside that range may be further off."], "caution": "The crystal's structure or ground state is in some doubt; see the notes after the results.", "values": {"sites": {"Au": {"isomer_shift_mm_per_s": null, "quadrupole_splitting_mm_per_s": 1.19, "Vzz_1e21_V_per_m2": 11.2, "asymmetry": 0, "Vzz_axis": "along c", "contact_hyperfine_field_T": null}}}, "structure": {"cell": {"a": 6.827, "c": 19.518}, "sites": [["La", "18f", 0.016, 0.366, 0.0925], ["Au", "3a", 0, 0, 0], ["N", "3b", 0, 0, 0.5]], "relaxed_in": "r²SCAN", "starting_structure": "a calculated one from the Alexandria database"}, "ground_state": {"method": "r²SCAN", "program": "dft", "energy_above_hull_meV_per_atom": null, "magnetic_order": "ferromagnetic"}, "notes_on_the_results": {"notes": ["The parameters are for atoms at rest. Velocities are for the γ ray of 77.3 keV. The splitting has the sign of eQVzz, for the ground level's tabulated quadrupole moment Q of +547 mb (Stone, IAEA, INDC(NDS)-0833, 2021).", "At Au the isomer shift comes out as +8.95 mm/s.", "At Au the calculation gives a contact hyperfine field of +41.4 T, counted as positive along the crystal's net spin moment.", "By Löwdin's projections in the DFT code, Au's d orbitals hold 9.53 electrons, and dxy + dx²−y² − (dxz + dyz)/2 − dz² is 0.00, with z along the axis of Vzz. These counts move charge from anions to cations, so they compare only between sites with like neighbours, and to about 0.03 electron. A positive imbalance makes Vzz more positive, but uneven p orbitals, which aren't counted, often outweigh it.", "The isomer shift is against a source in Pt, from the density at the nucleus by a straight line that is fitted to the measured shifts of 12 sites. It misses those by nearly a fifth of their range, so the shift isn't given as a value.", "The remaining notes are on the crystal's structure and ground state.", "DFT often gives a metal weak moments that the real one lacks, so this one's may not be real.", "We don't give the energy above the hull, which is in doubt."]}, "run_times": {"this_property": ["r²SCAN single point with electric field gradients (8 atoms, 12×12×12 k-mesh, spin-polarised): 2.1 min on 16 vCPUs (Intel Xeon).", "r²SCAN single point with electric field gradients on a coarser k-mesh as a check (8 atoms, 800 k-points, spin-polarised): 3.0 min on 16 vCPUs (Intel Xeon).", "r²SCAN single point, 2 runs (8 atoms, 432 k-points, spin-polarised): 31 to 67 s each on 16 vCPUs.", "Together these used 1.8 vCPU-hours."]}}